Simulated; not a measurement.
{"formula": "Se2F", "space_group": "P1", "property": "Pockels effect", "method": {"name": "r²SCAN perturbation theory for χ⁽²⁾, the Raman tensors and the Born charges, and r²SCAN+rVV10 finite displacements for the vibrations at Γ, in a clamped cell at 0 K and at low optical frequency", "program": "The DFT code, with our own scripts for combining those by Veithen, Gonze and Ghosez's formula", "known_error": "In our tests on three crystals whose gaps in r²SCAN are under 1.5 eV, CdSe's r was 0.9 times the measured one, GaAs's 1.4 times, and CuCl's had the wrong sign."}, "notes": ["r is in Voigt's notation, with x along a and y in the plane of a and b. Symmetry gives the entries that aren't listed, and all change sign in the inverted crystal.", "Each largest value is over all polarisations of the light and directions of the field. The field's sense, which isn't given, is the one that makes r positive, and its parts' signs follow that.", "A field E changes the refractive index n by −n³rE/2.", "The electrons' and the ions' parts are given for the six largest entries only.", "The remaining notes are on the crystal's structure and ground state.", "The gap in r²SCAN+rVV10 is typically 20 to 30% too narrow, by our tests."], "caution": "The crystal's structure or ground state is in some doubt; see the notes after the results.", "values": {"largest_r_pm_per_V": 35.7, "largest_n3r_pm_per_V": 1004, "largest_n3r_over_the_permittivity_along_the_field_pm_per_V": 67.8, "of_the_largest_r": {"light_polarised": "at θ = 60° from z and φ = 170° from x", "field": "at θ = 41° from z and φ = 163° from x", "electrons_part_pm_per_V": 4.57, "ions_part_pm_per_V": 31.1, "clamped_permittivity_along_the_field": 22.5, "vibrations_that_give_most": [{"frequency_cm-1": 53, "part_pm_per_V": 19.2, "kinetic_energy": "78% on Se and 22% on F"}, {"frequency_cm-1": 161, "part_pm_per_V": 7.41, "kinetic_energy": "55% on F and 45% on Se"}]}, "of_the_largest_n3r": {"light_polarised": "at θ = 40° from z and φ = 151° from x", "field": "at θ = 43° from z and φ = 166° from x", "refractive_index": 3.224, "r_pm_per_V": 30.0, "electrons_part_pm_per_V": 2.12, "ions_part_pm_per_V": 27.9, "vibrations_that_give_most": [{"frequency_cm-1": 53, "part_pm_per_V": 16.6, "kinetic_energy": "78% on Se and 22% on F"}, {"frequency_cm-1": 161, "part_pm_per_V": 7.21, "kinetic_energy": "55% on F and 45% on Se"}]}, "of_the_largest_n3r_over_the_permittivity": {"light_polarised": "at θ = 39° from z and φ = 149° from x", "field": "at θ = 70° from z and φ = −135° from x", "refractive_index": 3.248, "r_pm_per_V": 17.0, "electrons_part_pm_per_V": 1.74, "ions_part_pm_per_V": 15.2, "clamped_permittivity_along_the_field": 8.57, "vibrations_that_give_most": [{"frequency_cm-1": 53, "part_pm_per_V": 8.75, "kinetic_energy": "78% on Se and 22% on F"}, {"frequency_cm-1": 161, "part_pm_per_V": 4.37, "kinetic_energy": "55% on F and 45% on Se"}]}, "r_pm_per_V": {"r13": -20.7, "r11": 16.3, "r53": 10.9, "r31": 8.86, "r51": -8.36, "r12": -6.61, "r33": -6.18, "r43": -5.53, "r23": 5.31, "r22": -4.42, "r61": -4.41, "r32": -3.04, "r42": 1.82, "r21": 1.67, "r52": 1.61, "r63": 1.29, "r41": 0.97, "r62": 0.38}, "electrons_parts_pm_per_V": {"r13": -3.62, "r11": 2.64, "r53": 0.58, "r31": 0.08, "r51": -1.66, "r12": -2.08}, "ions_parts_pm_per_V": {"r13": -17.0, "r11": 13.6, "r53": 10.3, "r31": 8.78, "r51": -6.69, "r12": -4.53}, "refractive_indices_for_light_polarised": {"at θ = 69° from z and φ = −94° from x": 1.988, "at θ = 77° from z and φ = 1° from x": 2.478, "at θ = 26° from z and φ = 121° from x": 3.409}}, "structure": {"cell": {"a": 4.724, "b": 5.588, "c": 6.202, "alpha": 113.95, "beta": 93.83, "gamma": 113.12}, "sites": [["Se", "1a", 0, 0, 0], ["Se", "1a", 0.1832, 0.7511, 0.6529], ["Se", "1a", 0.4754, 0.425, 0.17], ["Se", "1a", 0.7192, 0.2898, 0.4247], ["F", "1a", 0.2853, 0.5592, 0.8175], ["F", "1a", 1.0333, 0.8986, 0.4697]], "relaxed_in": "r²SCAN+rVV10", "starting_structure": "a calculated one from the Alexandria database"}, "ground_state": {"method": "r²SCAN+rVV10", "program": "dft", "energy_above_hull_meV_per_atom": 96, "magnetic_order": "none"}, "notes_on_the_results": {"notes": ["The electrons' response keeps r²SCAN's own gap, which is about 1.3 eV on its k-mesh, though a mesh can miss the band edges. The cell is clamped, as above its acoustic resonances, so the part that a piezoelectric strain adds is left out.", "The remaining notes are on the crystal's structure and ground state.", "The crystal's relaxation moved far from the starting structure."]}, "run_times": {"this_property": ["r²SCAN DFPT Raman tensors and χ⁽²⁾ with their ground state (6 atoms, 80 k-points, 720-point k-mesh for the density and further k-points of its own for the field's response): 12 min on 16 vCPUs (Intel Xeon).", "r²SCAN+rVV10 finite-difference Γ-point phonons with their ground state (6 atoms, 210 k-points): 2.8 min on 16 vCPUs (Intel Xeon).", "r²SCAN DFPT permittivity and Born charges with their ground state (6 atoms, 210 k-points, further k-points of its own for the field's response): 83 s on 16 vCPUs (Intel Xeon).", "Together these used 4.3 vCPU-hours."]}}